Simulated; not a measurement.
{"formula": "Sb5Se8", "space_group": "F-43m", "property": "relaxed structure and formation energy", "method": {"name": "r²SCAN+rVV10", "program": "dft", "known_error": "On compounds with a large volume per atom in our tests, it missed measured formation enthalpies by 0.06 eV per atom and volumes by 1.7% on average. Its competing phases and elements may have used any of our builds. Put on one zero, their energies agreed within 0.13 meV per atom in nine of ten, but about one magnetic run in fifty ended in another state."}, "notes": ["A learned potential took the relaxation's first steps, and DFT finished it. No distortion of lower symmetry was looked for, except any that an order of spins or orbitals brings, so the crystal may be unstable against one.", "The values with spin–orbit coupling rest on a further run, with no atom moved. All the others leave it out.", "The hull is built from a list of measured and predicted phases of these elements, in the same method. Most of those were relaxed by a learned potential and then loosely by DFT, which in a few left the potential's cell as it was.", "The states at the Fermi level are averaged over about 0.1 eV.", "A label such as Sb1 counts that element's sites, in the structure's order.", "The formation energy is relative to rhombohedral Sb and trigonal Se.", "Our list of phases has no other structure of this formula, so none was compared."], "structure": {"cell": {"a": 11.732}, "sites": [["Sb", "4a", 0, 0, 0], ["Sb", "16e", 0.3839, 0.3839, 0.3839], ["Se", "16e", 0.1276, 0.1276, 0.1276], ["Se", "16e", 0.619, 0.619, 0.619]], "relaxed_in": "r²SCAN+rVV10", "before_relaxation": {"source": "a calculated one from the Alexandria database", "space_group": "F-43m", "cell": {"a": 11.914}, "sites": [["Sb", "4a", 0, 0, 0], ["Sb", "16e", 0.3839, 0.3839, 0.3839], ["Se", "16e", 0.128, 0.128, 0.128], ["Se", "16e", 0.6174, 0.6174, 0.6174]]}}, "values": {"formation_energy_eV_per_atom": -0.185, "energy_above_hull_meV_per_atom": 93, "cohesive_energy_eV_per_atom": 2.92, "band_gap_eV": 0.0, "states_at_fermi_level_per_eV_per_atom": 0.43, "unenhanced_sommerfeld_coefficient_mJ_per_K2_per_mol_of_atoms": 1.01, "density_g_per_cm3": 5.1, "volume_Å3_per_atom": 31.05, "magnetic_order": "none", "formation_energy_with_spin_orbit_eV_per_atom": -0.176, "band_gap_with_spin_orbit_eV": 0.0, "states_at_fermi_level_with_spin_orbit_per_eV_per_atom": 0.42, "dimensions_of_bonding": 3, "is_polar": false, "nearest_neighbours_Å": {"Sb–Se": 2.59}, "neighbours": {"Sb1": "4 Se at 2.59 Å [SbSe₄ tetrahedron]", "Sb2": "6 Se (3 at 2.76 and 3 at 3.01 Å) [SbSe₆ octahedron, angles 85 to 92°]", "Se1": "4 Sb (1 at 2.59 and 3 at 3.01 Å)", "Se2": "3 Sb at 2.76 Å"}, "shortest_distances_of_other_pairs_Å": {"Sb–Sb": 3.85}, "lowest_mixture_of_other_formulas": [{"formula": "Sb2Se3", "space_group": "Pnma", "share_of_atoms": 0.769, "formation_energy_eV_per_atom": -0.289, "structure_is_from": "the Materials Project"}, {"formula": "SbSe2", "space_group": "C2/m", "share_of_atoms": 0.231, "formation_energy_eV_per_atom": -0.242, "structure_is_by_analogy": true}], "energy_above_that_mixture_meV_per_atom": 93}, "notes_on_the_results": {"notes": ["Through its 4 Se, Sb1 shares corners with 12 Sb (Sb–Se–Sb 122°). Through its 6 Se, Sb2 shares edges with 6 Sb, and corners with 3 Sb (Sb–Se–Sb 122°).", "The relaxed crystal is itself among the listed phases, one from Alexandria.", "No moments survive from a start with parallel spins."]}, "run_times": {"relaxation_and_ground_state": ["The learned potential PET-MAD, first guess at the structure, which DFT may not use (13 atoms): 17 s on 4 vCPUs (AMD EPYC).", "r²SCAN+rVV10 single point, 4 runs (13 atoms): from 17 s (5×5×5 k-mesh, light settings) to 26 s (5×5×5 k-mesh, spin-polarised, light settings) on 4 vCPUs, summing to 90 s.", "r²SCAN+rVV10 relaxation (13 atoms, 5×5×5 k-mesh, 6 steps): 10 s on 16 vCPUs (AMD EPYC).", "r²SCAN+rVV10 single point with band energies (13 atoms, 5×5×5 k-mesh, bands at 29 k-points): 33 s on 4 vCPUs (Intel Xeon 6975P-C).", "r²SCAN+rVV10 single point with density of states (13 atoms, 4×4×4 k-mesh, 8×8×8 k-mesh for the density of states): 10 s on 16 vCPUs (AMD EPYC).", "r²SCAN+rVV10+SOC single point with density of states (13 atoms, 4×4×4 k-mesh, 8×8×8 k-mesh for the density of states): 54 s on 4 vCPUs (AMD EPYC 9R45).", "Together these used 18 vCPU-minutes."]}}